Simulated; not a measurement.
{"formula": "Sc3P2Te", "space_group": "P-3m1", "property": "optical response and colour of a metal", "method": {"name": "r²SCAN", "program": "dft", "known_error": "In our tests on 21 metals, its reflectance near 633 nm missed the measured one by 4 percentage points in the median, but by 19 to 28 in copper, TiN and AuAl₂, and in an earlier test by 38 in VN."}, "notes": ["The spectrum is that of independent particles, without local fields or spin–orbit coupling. The free electrons' damping isn't calculated, but taken as 0.1 eV. The transitions between bands are smeared by 0.1 eV, and their lifetimes, which would smooth peaks and dips, are left out.", "A reflectance is a flat surface's at normal incidence, and the colour is that of its mirror reflection in daylight. They and ε are means over polarisations. The film is free-standing and has that mean ε, and the sunlight is AM1.5G. The sphere is far smaller than the wavelength, and a value for a range is a mean over photon energy. The dip is the lowest clear local minimum from 390 to 750 nm, and its place is only rough.", "The lowest plasmon is taken as the first energy at which ε₁ rises through zero with an ε₂ under 2, or under 5 if that zero is sharp. The strongest peak of energy loss can lie far higher. Over 8 eV ε₁ often grazes zero, so the plasmon can be many eV wide, and another zero could have counted. Its energy hasn't been tested against measurement."], "values": {"unscreened_plasma_energy_of_free_electrons_eV": 3.27, "least_unscreened_plasma_energy_over_polarisations_eV": 1.46, "polarisation_of_plasmon_and_onset": "across c", "lowest_plasmon_eV": 17.4, "interband_onset_eV": 0.55, "reflectance_percent": {"450 nm": 38, "550 nm": 34, "633 nm": 31, "650 nm": 31}, "permittivity_at_633_nm": {"ε1": 7.3, "ε2": 7.1}, "dip_in_reflectance": {"wavelength_nm": 670, "reflectance_percent": 31}, "interband_ε2": {"0.5 eV": 0.55, "0.75 eV": 1.9, "1 eV": 13, "1.25 eV": 17, "1.5 eV": 9.7, "2 eV": 7.1, "3 eV": 12, "5 eV": 9.6}, "colour_CIELAB": {"L*": 65, "a*": -1, "b*": -6, "C*": 6}, "sunlight_absorbed_by_an_opaque_piece_percent": 60, "daylight_through_a_10_nm_film_percent": 44, "width_of_hyperbolic_range_eV": 0.48, "absorption_of_a_small_sphere_in_water_um2_per_um3": {"400 to 700 nm": 11, "700 to 1350 nm": 8.1}, "mean_interband_ε2_from_800_to_2500_nm": 9.3}, "structure": {"cell": {"a": 3.863, "c": 9.668}, "sites": [["Sc", "1a", 0, 0, 0], ["Sc", "2d", "1/3", "2/3", 0.2952], ["P", "2d", "1/3", "2/3", 0.8437], ["Te", "1b", 0, 0, 0.5]], "relaxed_in": "r²SCAN", "starting_structure": "a calculated one from the Open Quantum Materials Database"}, "ground_state": {"method": "r²SCAN", "program": "dft", "energy_above_hull_meV_per_atom": 23, "magnetic_order": "none"}, "notes_on_the_results": {"notes": ["The free electrons' plasma energy is 3.27 eV (3.9 across c and 1.5 along c). The plasmon is given for light polarised across c, where the crystal conducts best. That polarisation's ε₁ first rises through zero at 0.90 eV, but with an ε₂ of 5.3 that is too damped to count as a plasmon. The lowest zero that is sharp, or has little loss, is the plasmon at 17.40 eV.", "Up to 8 eV, the mean ε₂ of the transitions between bands has local peaks of 20 at 1.2 eV, 12 at 3.0 eV and 6.9 at 7.4 eV. For light polarised across c, the ε₂ of the transitions between bands first reaches 1 at 0.55 eV. A clear window, in which it stays under 1 just above the plasmon, is looked for only where the plasmon lies under 5 eV.", "At 633 nm, depending on the polarisation, it reflects 29% across c and 36% along c, a contrast of 7 points.", "Between 0.5 and 5 eV, a small sphere of it in water absorbs with its most prominent peak at 0.84 eV, where its cross-section for each volume is 13 μm² per μm³ and ε is −3.2 + 4.7i for the polarisation that absorbs most. By 5 eV that cross-section has risen further, to 50. The sphere's plasmon needs ε₁ near −3.5 and a small ε₂.", "From 0.33 eV to 0.81 eV the crystal is hyperbolic: ε₁ is negative for one polarisation and positive for another, and in both larger in size than ε₂. The loss matters least at 0.48 eV, where ε is −47 + 14i across c and 16 + 2.0i along c. Its lower end is set by the positive ε₁, and just beyond it ε is 4.5 + 5.9i along c. Its upper end is set by the negative ε₁, and just beyond it ε is −4.5 + 4.6i across c.", "The remaining notes are on the crystal's structure and ground state.", "The crystal lies 23 meV per atom above another structure of this formula, one from Alexandria in space group P6_3/mmc."]}, "run_times": {"this_property": ["r²SCAN single point with independent-particle optics (6 atoms, 605 k-points, 82 bands, k·p interpolation between the k-points): 78 s on 4 vCPUs (Intel Xeon)."]}}